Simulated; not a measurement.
{"series": "A free film of a compound in the phase monoclinic (P2₁/c) with (011) faces, 16 layers of cations thick, at its crystal's own lattice, bare", "what_changes": "the compound", "about": "These values are gathered from the members' own records, and the series may have further members that aren't given here. A pair of members is compared in the methods that have both. The methods disagree on it if two put it in opposite orders, each by more than any stated margin, and it's otherwise too close to tell if one is within that margin. Signs are counted likewise. A percentage is null where the mean size is within the margin. Agreement between methods doesn't show that they're right.", "quantities": [{"quantity": "the mean surface energy of its two faces, in J/m²", "methods_and_checks": ["Single points, in VASP unless another code is named, on r²SCAN+rVV10 structures that the learned potential PET-MAD searched, at 0 K with static nuclei. One-shot HSE06 is HSE06's energy and levels on r²SCAN+rVV10's orbitals, without self-consistency. r²SCAN+rVV10's bare surface energies, as means over Wulff shapes, against 17 measured on oxides, nearly all by calorimetry on powders: 28% off on average (our mark is 25%), and 7 are too large in size; the changes between them are 79% off (mark 50%), and 37 of 49 go the right way. This missed our marks. The measurements disagree too: monoclinic ZrO2 has 3.45 J/m² by its heat of solution (Radha et al., 2009), and 1.93 by that of adsorbing water (Drazin and Castro, 2015). r²SCAN+rVV10's shifts of the outer atoms, against 18 from diffraction on TiO2, Al2O3, MgO and ZnO: 64% off on average (our mark is 40%), and 12 are too large in size; 16 of 18 have the right sign. This missed our marks. A search with twice the effort, from another seed, found a lower form, by over 0.02 J/m², in 0 of 40 bare films that keep their phase. The largest gain was 0.00 J/m², or 0% of their mean surface energy. The records give the forms so found, but a film with no such start may have missed as much."], "members": [{"member": "HfO2", "r²SCAN+rVV10": 1.984, "r²SCAN": 1.752, "PBEsol": 1.634, "LDA": 1.832, "one-shot HSE06": 1.616}, {"member": "ZrO2", "r²SCAN+rVV10": 1.802, "r²SCAN": 1.586, "PBEsol": 1.489, "LDA": 1.69, "one-shot HSE06": 1.484}, {"member": "Hf0.5Zr0.5O2", "r²SCAN+rVV10": 1.888, "r²SCAN": 1.664, "PBEsol": 1.558, "LDA": 1.757, "one-shot HSE06": 1.545, "PBEsol in Quantum ESPRESSO": 1.564}], "agreement": {"margin": 0.02, "all methods": {"on_each_member's_sign": {"agree": 3, "disagree": 0}, "on_each_pair's_order": {"agree": 3, "disagree": 0}}, "r²SCAN against r²SCAN+rVV10": {"on_each_member's_sign": {"agree": 3, "disagree": 0}, "on_each_pair's_order": {"agree": 3, "disagree": 0}, "mean_difference": -0.224, "mean_absolute_difference_as_percent_of_the_mean_size": 11.8, "mean_absolute_difference_in_changes_between_members_as_percent_of_their_mean_size": 8.8}, "PBEsol against r²SCAN+rVV10": {"on_each_member's_sign": {"agree": 3, "disagree": 0}, "on_each_pair's_order": {"agree": 3, "disagree": 0}, "mean_difference": -0.331, "mean_absolute_difference_as_percent_of_the_mean_size": 17.5, "mean_absolute_difference_in_changes_between_members_as_percent_of_their_mean_size": 20.3}, "LDA against r²SCAN+rVV10": {"on_each_member's_sign": {"agree": 3, "disagree": 0}, "on_each_pair's_order": {"agree": 3, "disagree": 0}, "mean_difference": -0.132, "mean_absolute_difference_as_percent_of_the_mean_size": 7.0, "mean_absolute_difference_in_changes_between_members_as_percent_of_their_mean_size": 22.0}, "one-shot HSE06 against r²SCAN+rVV10": {"on_each_member's_sign": {"agree": 3, "disagree": 0}, "on_each_pair's_order": {"agree": 3, "disagree": 0}, "mean_difference": -0.343, "mean_absolute_difference_as_percent_of_the_mean_size": 18.1, "mean_absolute_difference_in_changes_between_members_as_percent_of_their_mean_size": 27.5}}}, {"quantity": "the film's energy over the compound's usual crystal, in meV per cation", "methods_and_checks": ["Single points, in VASP unless another code is named, on r²SCAN+rVV10 structures that the learned potential PET-MAD searched, at 0 K with static nuclei. One-shot HSE06 is HSE06's energy and levels on r²SCAN+rVV10's orbitals, without self-consistency. r²SCAN+rVV10's bare surface energies, as means over Wulff shapes, against 17 measured on oxides, nearly all by calorimetry on powders: 28% off on average (our mark is 25%), and 7 are too large in size; the changes between them are 79% off (mark 50%), and 37 of 49 go the right way. This missed our marks. The measurements disagree too: monoclinic ZrO2 has 3.45 J/m² by its heat of solution (Radha et al., 2009), and 1.93 by that of adsorbing water (Drazin and Castro, 2015). r²SCAN+rVV10's shifts of the outer atoms, against 18 from diffraction on TiO2, Al2O3, MgO and ZnO: 64% off on average (our mark is 40%), and 12 are too large in size; 16 of 18 have the right sign. This missed our marks. A search with twice the effort, from another seed, found a lower form, by over 0.02 J/m², in 0 of 40 bare films that keep their phase. The largest gain was 0.00 J/m², or 0% of their mean surface energy. The records give the forms so found, but a film with no such start may have missed as much."], "members": [{"member": "HfO2", "r²SCAN+rVV10": 288.5, "r²SCAN": 254.7, "PBEsol": 237.6, "LDA": 266.4, "one-shot HSE06": 235.0}, {"member": "ZrO2", "r²SCAN+rVV10": 266.6, "r²SCAN": 234.7, "PBEsol": 220.4, "LDA": 250.1, "one-shot HSE06": 219.6}, {"member": "Hf0.5Zr0.5O2", "r²SCAN+rVV10": 276.9, "r²SCAN": 244.0, "PBEsol": 228.4, "LDA": 257.7, "one-shot HSE06": 226.5}], "agreement": {"margin": 3.0, "all methods": {"on_each_member's_sign": {"agree": 3, "disagree": 0}, "on_each_pair's_order": {"agree": 3, "disagree": 0}}, "r²SCAN against r²SCAN+rVV10": {"on_each_member's_sign": {"agree": 3, "disagree": 0}, "on_each_pair's_order": {"agree": 3, "disagree": 0}, "mean_difference": -32.9, "mean_absolute_difference_as_percent_of_the_mean_size": 11.9, "mean_absolute_difference_in_changes_between_members_as_percent_of_their_mean_size": 8.7}, "PBEsol against r²SCAN+rVV10": {"on_each_member's_sign": {"agree": 3, "disagree": 0}, "on_each_pair's_order": {"agree": 3, "disagree": 0}, "mean_difference": -48.5, "mean_absolute_difference_as_percent_of_the_mean_size": 17.5, "mean_absolute_difference_in_changes_between_members_as_percent_of_their_mean_size": 21.5}, "LDA against r²SCAN+rVV10": {"on_each_member's_sign": {"agree": 3, "disagree": 0}, "on_each_pair's_order": {"agree": 3, "disagree": 0}, "mean_difference": -19.3, "mean_absolute_difference_as_percent_of_the_mean_size": 6.9, "mean_absolute_difference_in_changes_between_members_as_percent_of_their_mean_size": 25.6}, "one-shot HSE06 against r²SCAN+rVV10": {"on_each_member's_sign": {"agree": 3, "disagree": 0}, "on_each_pair's_order": {"agree": 3, "disagree": 0}, "mean_difference": -50.3, "mean_absolute_difference_as_percent_of_the_mean_size": 18.1, "mean_absolute_difference_in_changes_between_members_as_percent_of_their_mean_size": 29.7}}}, {"quantity": "the film's gap, in eV", "methods_and_checks": ["Single points, in VASP unless another code is named, on r²SCAN+rVV10 structures that the learned potential PET-MAD searched, at 0 K with static nuclei. One-shot HSE06 is HSE06's energy and levels on r²SCAN+rVV10's orbitals, without self-consistency. The crystals' ionisation energies in HSE06, one-shot or self-consistent, against 9 from photoemission on oxides and GaN: 7% off on average (our mark is 10%), and 3 are too large in size; the changes between them are 71% off (mark 50%), and 24 of 27 go the right way. This missed our marks. A search with twice the effort, from another seed, found a lower form, by over 0.02 J/m², in 0 of 40 bare films that keep their phase. The largest gain was 0.00 J/m², or 0% of their mean surface energy. The records give the forms so found, but a film with no such start may have missed as much. One-shot gaps are wider than self-consistent ones by 10% in TiO2, 32% in CeO2, and within 5% of them in our other compounds that had both."], "members": [{"member": "HfO2", "r²SCAN+rVV10": 4.49, "one-shot HSE06": 5.5}, {"member": "ZrO2", "r²SCAN+rVV10": 4.17, "one-shot HSE06": 5.34}, {"member": "Hf0.5Zr0.5O2", "r²SCAN+rVV10": 4.19, "one-shot HSE06": 5.38}], "agreement": {"margin": 0.05, "one-shot HSE06 against r²SCAN+rVV10": {"on_each_member's_sign": {"agree": 3, "disagree": 0}, "on_each_pair's_order": {"agree": 2, "disagree": 0, "too_close_to_tell": 1}, "mean_difference": 1.12, "mean_absolute_difference_as_percent_of_the_mean_size": 26.2, "mean_absolute_difference_in_changes_between_members_as_percent_of_their_mean_size": 56.2}}}, {"quantity": "the crystal's ionisation energy through the film's faces, as their mean, in eV", "methods_and_checks": ["Single points, in VASP unless another code is named, on r²SCAN+rVV10 structures that the learned potential PET-MAD searched, at 0 K with static nuclei. One-shot HSE06 is HSE06's energy and levels on r²SCAN+rVV10's orbitals, without self-consistency. The crystals' ionisation energies in HSE06, one-shot or self-consistent, against 9 from photoemission on oxides and GaN: 7% off on average (our mark is 10%), and 3 are too large in size; the changes between them are 71% off (mark 50%), and 24 of 27 go the right way. This missed our marks. A search with twice the effort, from another seed, found a lower form, by over 0.02 J/m², in 0 of 40 bare films that keep their phase. The largest gain was 0.00 J/m², or 0% of their mean surface energy. The records give the forms so found, but a film with no such start may have missed as much. One-shot gaps are wider than self-consistent ones by 10% in TiO2, 32% in CeO2, and within 5% of them in our other compounds that had both."], "members": [{"member": "HfO2", "r²SCAN+rVV10": 6.36, "one-shot HSE06": 7.09}, {"member": "ZrO2", "r²SCAN+rVV10": 6.28, "one-shot HSE06": 7.01}, {"member": "Hf0.5Zr0.5O2", "r²SCAN+rVV10": 6.31, "one-shot HSE06": 7.04}], "agreement": {"margin": 0.05, "one-shot HSE06 against r²SCAN+rVV10": {"on_each_member's_sign": {"agree": 3, "disagree": 0}, "on_each_pair's_order": {"agree": 1, "disagree": 0, "too_close_to_tell": 2}, "mean_difference": 0.73, "mean_absolute_difference_as_percent_of_the_mean_size": 11.6, "mean_absolute_difference_in_changes_between_members_as_percent_of_their_mean_size": 0.0}}}, {"quantity": "the mean surface stress, in N/m", "methods_and_checks": ["Single points, in VASP unless another code is named, on r²SCAN+rVV10 structures that the learned potential PET-MAD searched, at 0 K with static nuclei. One-shot HSE06 is HSE06's energy and levels on r²SCAN+rVV10's orbitals, without self-consistency. It hasn't been checked against measurements. A search with twice the effort, from another seed, found a lower form, by over 0.02 J/m², in 0 of 40 bare films that keep their phase. The largest gain was 0.00 J/m², or 0% of their mean surface energy. The records give the forms so found, but a film with no such start may have missed as much."], "members": [{"member": "HfO2", "r²SCAN+rVV10": 0.3}, {"member": "ZrO2", "r²SCAN+rVV10": 0.37}, {"member": "Hf0.5Zr0.5O2", "r²SCAN+rVV10": 0.27}]}]}